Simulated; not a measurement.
{"formula": "Nb2PtS6", "space_group": "C2/m", "property": "orbital make-up of the electronic states", "method": {"name": "r²SCAN+rVV10, with Löwdin's projections of the states", "program": "our DFT code", "known_error": "In our tests on 61 crystals, our DFT code and VASP agreed within 0.05 eV on a centre and 1 point on a share nine times in ten, but another choice of orbitals often changes a share by 10 to 60% of itself, and typically moves a centre by 0.1 eV, or by 0.3 for an early metal's d and 0.7 for a metal's p."}, "notes": ["Our DFT code projects the states on free atoms' orbitals, made orthogonal by Löwdin's method, and our own script averages over energy, so counts and shares are approximate.", "A shell's centre is the mean energy of the middle 80% of its filled states, over all its element's atoms, and its marks are the means around their 10% and 90% points. Its count includes its share of the bonds, so a formally empty shell has one too.", "Energies are from the Fermi level, and states are counted down to −12 eV, or −17 for Nb 4d and S 3p. A shell may have gaps between its marks, so its centre is a mean and needn't be a level. Weight in a distant band can pull a mark far out, and the centre too.", "Densities of states are of both spins, and are converged to about 5%, except beside narrow peaks and in dips. Those at the Fermi level are averaged over about 0.1 eV, so beside a steep edge they take in its tail.", "The rest of the states lies in shells that aren't named, such as most elements' outer s, or in no orbital, as between the atoms. Most metals' empty p shells aren't projected on, so their neighbours' counts and shares take in part of that weight.", "These states are calculated without spin–orbit coupling, which would split Pt 5d."], "structure": {"cell": {"a": 11.921, "b": 3.279, "c": 9.964, "beta": 116.04}, "sites": [["Pt", "2a", 0, 0, 0], ["Nb", "4i", 0.317, 0, 0.7083], ["S", "4i", 0.0103, 0, 0.2397], ["S", "4i", 0.2171, 0, 0.1261], ["S", "4i", 0.3392, 0, 0.4587]], "relaxed_in": "r²SCAN+rVV10", "starting_structure": "a calculated one from the Open Quantum Materials Database"}, "values": {"filled_shells": {"Pt 5d": {"electrons_per_atom": 8.5, "centre_eV": -3.58, "lower_mark_eV": -5.9, "upper_mark_eV": -1.3}, "Nb 4d": {"electrons_per_atom": 3.9, "centre_eV": null, "lower_mark_eV": null, "upper_mark_eV": -1.4}, "S 3p": {"electrons_per_atom": 4.4, "centre_eV": -3.4, "lower_mark_eV": -5.9, "upper_mark_eV": -1.2}}, "states_at_the_fermi_level_per_eV_per_atom": 0.13, "mean_states_per_eV_per_atom_in_ranges_from_the_fermi_level": {"−1.5 to 0 eV": 0.46, "−0.3 to 0 eV": 0.12, "0 to 0.3 eV": 0.12, "0 to 1.5 eV": 0.24}, "shares_at_the_fermi_level_percent": {"Nb 4d": 42, "S 3p": 38, "Pt 5d": 12, "the rest": 8}, "states_at_the_fermi_level_per_eV_per_atom_of_its_element": {"Pt 5d": 0.13, "Nb 4d": 0.24, "S 3p": 0.071}}, "ground_state": {"method": "r²SCAN+rVV10", "program": "our DFT code", "energy_above_hull_meV_per_atom": 1, "magnetic_order": "none"}, "notes_on_the_results": {"notes": ["Part of Nb 4d lies far down, among the s bands, which pull its lower mark down to −10.5 eV, and can pull its centre too, which comes out at −3.94 eV, so neither is given as a value.", "Within 1.5 eV of the Fermi level the density of states, per eV and atom and averaged over about 0.1 eV, is highest (1.06) at the lower end of that range. Within 1.5 eV of the Fermi level it is lowest (0.100) at −0.25 eV."]}, "run_times": {"this_property": ["Our DFT code, r²SCAN+rVV10 single point with density of states (9 atoms, 12×12×12 k-mesh, 21×21×21 k-mesh for the density of states): 1.7 min on 16 vCPUs (AMD EPYC)."]}}